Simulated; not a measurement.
{"formula": "Ca2SeS", "space_group": "P4/mmm", "property": "lattice thermal conductivity", "of": {"temperature_K": 300}, "method": {"name": "the phonons' Boltzmann equation with three-phonon, four-phonon and isotope scattering, and wave-like tunnelling between branches, on forces from r²SCAN", "program": "The DFT code, phono3py 4.13 and FourPhonon 1.3, with our own scripts for the force constants", "known_error": "In our test of r²SCAN near 300 K on 44 crystals that are bonded in three dimensions, it lay typically 13% above single crystals' measured values and 50% above polycrystals', and one in ten was off by a factor of 2."}, "notes": ["Se and S are ordered here on sites with like surroundings, over which a real sample may mix them at random. The conductivity is the ordered model's. Scattering by disorder is left out, so the disordered alloy's may be several times lower, above all where it mixes unlike masses.", "The conductivity is a mean over directions, for the perfect lattice as it is at 0 K, whether or not that survives to this temperature.", "The force constants were fitted to the forces in 96 randomly displaced supercells, with Born charges found by perturbation theory with r²SCAN.", "The strongest bonds set the cubic forces' share, which says little of a loosely held atom.", "The carriers' medians are weighted by the heat that each mode carries, and that of the free path needn't be the product of the other two. These medians follow whichever modes still carry the heat, so more scattering can raise them.", "Branches are counted from the lowest at each wavevector.", "The phonons' mesh has 3,757 wavevectors, and a listed mode's share of the heat is that of all its equivalent wavevectors together. The modes nearest Γ also stand for the longer waves that the mesh misses, so their shares, and those of the lowest frequencies, depend on the mesh.", "Tunnelling between branches is in the conductivity, and is left out of the shares of the heat and of the medians.", "The grains' walls are taken to scatter every phonon. The values by axis within one grain include tunnelling.", "An element's sites are numbered in the order in which the structure lists them.", "Wavevectors q are in the reciprocal axes of the conventional cell.", "The remaining notes are on the crystal's structure and ground state.", "The gap in r²SCAN is typically 20 to 30% too narrow, by our tests."], "caution": "The crystal's structure or ground state is in some doubt; see the notes after the results.", "values": {"conductivity_W_per_m_K": 13, "conductivity_by_axis_W_per_m_K": {"a": 13, "b": 13, "c": 11}, "isotopically_pure_conductivity_W_per_m_K": 13, "conductivity_in_100_nm_grains_W_per_m_K": 7.5, "conductivity_by_axis_within_one_100_nm_grain_W_per_m_K": {"a": 8.1, "b": 8.1, "c": 6.3}, "frequency_below_which_heat_is_carried_in_100_nm_grains_cm-1": {"50%": 107, "90%": 188}, "percent_of_heat_by_the_lowest_three_branches_in_100_nm_grains": 66, "lattice_thermal_diffusivity_mm2_per_s": 7.9, "isochoric_heat_capacity_MJ_per_m3_K": 1.58, "heat_carriers": {"median_free_path_nm": 34, "median_speed_km_per_s": 2.8, "median_lifetime_ps": 13, "percent_of_heat_capacity_that_carries_half_the_heat": 3.1}, "frequency_below_which_heat_is_carried_cm-1": {"50%": 81, "90%": 167}, "percent_of_heat_by_frequency_cm-1": {"0 to 20": 8, "20 to 40": 19, "40 to 60": 12, "60 to 80": 10, "80 to 100": 12, "100 to 120": 15, "120 to 140": 10, "140 to 160": 3, "160 to 180": 3, "180 to 200": 3, "over 200": 5}, "percent_of_heat_by_branch": {"1": 41, "2": 20, "3": 16, "4": 6, "5": 4, "6": 6, "7 to 12": 6}, "modes_that_carry_the_most_heat": [{"branch": 1, "at": "q = (1/17, 0, 0)", "equivalent_wavevectors": 4, "frequency_cm-1": 15, "speed_km_per_s": 3.1, "lifetime_ps": 630, "percent_of_heat": 4.3}, {"branch": 1, "at": "q = (1/17, 1/17, 1/13)", "equivalent_wavevectors": 8, "frequency_cm-1": 25, "speed_km_per_s": 3.1, "lifetime_ps": 300, "percent_of_heat": 3.0}, {"branch": 3, "at": "q = (1/17, 0, 1/13)", "equivalent_wavevectors": 8, "frequency_cm-1": 36, "speed_km_per_s": 5.5, "lifetime_ps": 82, "percent_of_heat": 2.8}, {"branch": 1, "at": "q = (1/17, 1/17, 0)", "equivalent_wavevectors": 4, "frequency_cm-1": 21, "speed_km_per_s": 3.0, "lifetime_ps": 440, "percent_of_heat": 2.4}, {"branch": 2, "at": "q = (0, 0, 1/13)", "equivalent_wavevectors": 2, "frequency_cm-1": 14, "speed_km_per_s": 3.1, "lifetime_ps": 620, "percent_of_heat": 1.8}, {"branch": 1, "at": "q = (0, 0, 1/13)", "equivalent_wavevectors": 2, "frequency_cm-1": 14, "speed_km_per_s": 3.1, "lifetime_ps": 620, "percent_of_heat": 1.8}, {"branch": 2, "at": "q = (1/17, 1/17, 0)", "equivalent_wavevectors": 4, "frequency_cm-1": 21, "speed_km_per_s": 3.1, "lifetime_ps": 330, "percent_of_heat": 1.8}, {"branch": 3, "at": "q = (1/17, 0, 0)", "equivalent_wavevectors": 4, "frequency_cm-1": 27, "speed_km_per_s": 5.6, "lifetime_ps": 66, "percent_of_heat": 1.5}], "heat_capacity_weighted_anharmonic_linewidth_percent_of_frequency": 0.98, "cubic_forces_at_classical_thermal_displacements_percent_of_harmonic": 16, "four_phonon_percent_of_heat_carrying_phonons_scattering": 12, "tunnelling_percent_of_conductivity": 1}, "structure": {"cell": {"a": 4.115, "c": 5.819}, "sites": [["Ca", "1a", 0, 0, 0], ["Ca", "1d", 0.5, 0.5, 0.5], ["Se", "1b", 0, 0, 0.5], ["S", "1c", 0.5, 0.5, 0]], "relaxed_in": "r²SCAN", "starting_structure": "a calculated one from the Alexandria database"}, "ground_state": {"method": "r²SCAN", "program": "dft", "energy_above_hull_meV_per_atom": 16, "magnetic_order": "none"}, "notes_on_the_results": {"notes": ["The conductivity would be 21% higher without four-phonon scattering, and 1% lower in the relaxation-time approximation.", "Our own correction for the longest sound waves, which phono3py's mesh samples poorly, gives 8% of the conductivity.", "By the fitted force constants, the lowest optical mode at Γ is 103 cm⁻¹, moving the atoms mostly perpendicular to c, with 52% of its kinetic energy on Ca (44% on Ca1), 29% on Se and 19% on S; and the lowest mode of the waves that double the cell, at Z, is 68 cm⁻¹, moving the atoms mostly perpendicular to c, with 70% of its kinetic energy on Se and 30% on Ca (30% on Ca2). A mode can be low because its atoms are heavy, so these shares needn't show which atom is held most loosely.", "A separate calculation of its harmonic spectrum, by frozen waves, found no imaginary mode at its own wavevectors.", "The remaining notes are on the crystal's structure and ground state.", "Another structure of this formula, one from Alexandria in space group R-3m, lies 9 meV per atom below the crystal."]}, "run_times": {"this_property": ["Drawing of randomly displaced supercells: 1 s on 4 vCPUs (AMD EPYC).", "r²SCAN single point, 84 runs: from 9 s (16 atoms, 2×2×2 k-mesh) to 37 s (28 atoms, 12 k-points) on 4 vCPUs (Intel Xeon), summing to 32 min.", "r²SCAN single point, 16 runs: from 5 s to 36 s (both of those: 32 atoms, 12 k-points) on 16 vCPUs, summing to 3.1 min.", "r²SCAN DFPT permittivity and Born charges with their ground state (4 atoms, 150 k-points, further k-points of its own for the field's response): 9 s on 4 vCPUs (AMD EPYC).", "phono3py and FourPhonon, phonon Boltzmann transport with three-phonon scattering and randomly sampled four-phonon processes, after a fit of force constants to given forces (4 atoms, 3,757 three-phonon q-points): 2.5 min on 16 vCPUs (Intel Xeon).", "Together these used 3.6 vCPU-hours."]}}